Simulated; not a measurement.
{"formula": "PbS3", "space_group": "P2_1/m", "property": "Seebeck coefficient against doping and temperature", "of": {"carriers": "electrons"}, "method": {"name": "Boltzmann equation at a constant relaxation time, on r²SCAN's bands with spin–orbit coupling and without rVV10", "program": "The DFT code and BoltzTraP2 26.3.1", "known_error": "In our tests on 18 doped crystals with gaps under 1 eV in r²SCAN, it missed 76 measured coefficients by 24 μV/K in the median, and nine in ten by under 100. Our checks add no k-points between the lines that a note describes, so a value can occasionally be off by several times what they show, above all where many bands cross near an edge, as in a supercell."}, "notes": ["Each mass is that of one parabolic band with as many electrons and the same conductivity or Seebeck coefficient. Those are of the electrons alone, and count the undoped crystal's own among them.", "While one sign of carrier conducts, the coefficient depends on how the relaxation time changes with energy, and not on its length. The second set of values has scattering in proportion to the density of states, which in doped crystals missed measurements by more, nearly always falling short, and sometimes had the wrong sign.", "Doping only moves the Fermi level in the static crystal's bands, which is crude at 10²¹ per cm³. Phonon drag and polarons are left out, and whether the crystal can be so doped or so heated isn't calculated.", "The remaining notes are on the crystal's structure and ground state.", "Without spin–orbit coupling, the gap in r²SCAN+rVV10 of a compound of Pb, Bi or Po can be far wider than the real one, as it is in PbTe and Bi₂Te₃."], "caution": "Some of these results are doubtful; see the notes after them.", "structure": {"cell": {"a": 5.619, "b": 4.015, "c": 9.341, "beta": 105.21}, "sites": [["Pb", "2e", 0.1986, 0.25, 0.3607], ["S", "2e", 0.3483, 0.25, 0.861], ["S", "2e", 0.6947, 0.25, 0.9429], ["S", "2e", 0.7241, 0.25, 0.4414]], "relaxed_in": "r²SCAN+rVV10", "starting_structure": "a calculated one from the Alexandria database"}, "values": {"net_doping_per_cm3": [1e+18, 1e+19, 1e+20, 1e+21], "seebeck_coefficient_microvolt_per_K": {"300 K": [-396, -210, -83, -21], "600 K": [-261, -309, -145, -55], "900 K": [-43, -226, -198, -92]}, "seebeck_coefficient_with_scattering_by_density_of_states_microvolt_per_K": {"300 K": [-329, -143, -23, 19], "600 K": [-175, -227, -71, 25], "900 K": [18, -132, -112, 12]}, "seebeck_coefficient_by_axis_microvolt_per_K": {"best conducting": {"300 K": [-394, -208, -81, -27], "600 K": [-212, -302, -139, -61], "900 K": [2, -193, -189, -96]}, "second": {"300 K": [-404, -219, -92, -13], "600 K": [-332, -324, -158, -47], "900 K": [-128, -278, -213, -87]}, "third": {"300 K": [-377, -188, -40, -18], "600 K": [-244, -264, -93, -54], "900 K": [71, -134, -144, -80]}}, "conductivity_over_relaxation_time_1e18_per_ohm_m_s": {"300 K": [0.1, 0.99, 7.5, 31], "600 K": [0.14, 0.78, 6.5, 30], "900 K": [0.66, 0.89, 5.3, 28]}, "conductivity_over_relaxation_time_by_axis_1e18_per_ohm_m_s": {"best conducting": {"300 K": [0.16, 1.5, 11, 53], "600 K": [0.22, 1.2, 9.6, 51], "900 K": [1.1, 1.4, 7.6, 46]}, "second": {"300 K": [0.12, 1.2, 9.7, 38], "600 K": [0.16, 0.99, 8.7, 38], "900 K": [0.76, 1.1, 7.4, 37]}, "third": {"300 K": [0.032, 0.29, 1.5, 2.4], "600 K": [0.032, 0.18, 1.1, 2.6], "900 K": [0.14, 0.17, 0.83, 2.6]}}, "undoped_seebeck_coefficient_microvolt_per_K": {"300 K": -67, "600 K": -29, "900 K": -13}, "undoped_seebeck_coefficient_with_scattering_by_density_of_states_microvolt_per_K": {"300 K": -36, "600 K": 30, "900 K": 40}, "undoped_seebeck_coefficient_by_axis_microvolt_per_K": {"best conducting": {"300 K": 43, "600 K": 35, "900 K": 30}, "second": {"300 K": -210, "600 K": -134, "900 K": -98}, "third": {"300 K": -283, "600 K": -31, "900 K": 101}}, "undoped_conductivity_over_relaxation_time_1e18_per_ohm_m_s": {"300 K": 0.0012, "600 K": 0.11, "900 K": 0.66}, "undoped_conductivity_over_relaxation_time_by_axis_1e18_per_ohm_m_s": {"best conducting": {"300 K": 0.0021, "600 K": 0.2, "900 K": 1.1}, "second": {"300 K": 0.0011, "600 K": 0.12, "900 K": 0.74}, "third": {"300 K": 0.00028, "600 K": 0.025, "900 K": 0.14}}, "undoped_carriers_of_each_sign_per_cm3": {"300 K": 6000000000000000.0, "600 K": 7.4e+17, "900 K": 5.5e+18}, "fermi_level_above_the_conduction_band_bottom_eV": {"300 K": [-0.05, 0.02, 0.13, 0.4], "600 K": [-0.16, -0.05, 0.1, 0.37], "900 K": [-0.19, -0.13, 0.05, 0.33]}, "conductivity_mass_in_electron_masses": {"300 K": [0.27, 0.28, 0.37, 0.9], "600 K": [0.36, 0.36, 0.43, 0.93], "900 K": [0.47, 0.47, 0.53, 1.0]}, "seebeck_mass_in_electron_masses": {"300 K": [0.47, 0.49, 0.62, 0.7], "600 K": [0.56, 0.57, 0.63, 0.93], "900 K": [0.65, 0.65, 0.69, 1.1]}, "highest_power_factor_over_relaxation_time_1e10_W_per_m_K2_s": {"300 K": 5.3, "600 K": 14, "900 K": 24}, "doping_at_that_power_factor_per_cm3": {"300 K": 6e+19, "600 K": 9e+19, "900 K": 1e+21}, "seebeck_coefficient_at_that_power_factor_microvolt_per_K": {"300 K": -106, "600 K": -150, "900 K": -92}, "with_a_coefficient_of_at_least_100_microvolt_per_K": {"highest_power_factor_over_relaxation_time_1e10_W_per_m_K2_s": {"900 K": 23}, "doping_at_that_power_factor_per_cm3": {"900 K": 2e+20}, "seebeck_coefficient_at_that_power_factor_microvolt_per_K": {"900 K": -148}}, "gap_of_these_bands_eV": 0.37}, "ground_state": {"method": "r²SCAN+rVV10", "program": "dft", "energy_above_hull_meV_per_atom": 84, "magnetic_order": "none"}, "notes_on_the_results": {"notes": ["The undoped crystal's own electrons and holes change the coefficient by 10 μV/K or more up to 10¹⁸ per cm³ at 600 K and up to 10¹⁹ at 900 K, and the second set's often at heavier doping and lower temperature too. Those values hang on the gap, and on giving electrons and holes the same relaxation time. r²SCAN usually makes a gap too narrow. HSE06 gives these bands a gap of 0.60 eV.", "The bands have a gap of 0.37 eV, against a gap of 0.37 eV without spin–orbit coupling.", "Within 0.3 eV of their bottom, the conduction bands have minima at a point near k = (0.21, 0, 0.04) (2 valleys). Here k is in the reciprocal axes of the conventional cell. Valleys with a barrier of under 15 meV between them count as one. Where two bands cross, the interpolation can make the crossing look like a valley.", "The sums count the calculated bands' states within 1.2 eV of the band edges, with BoltzTraP2's limit on the Fermi function's argument (fd._FD_XMAX) set to 60. For the second set, our script finds the mean squared velocity at each energy in bins of 0.005 meV, on up to eight randomly shifted k-meshes.", "BoltzTraP2 interpolated the bands from 1,391 k-points that symmetry leaves distinct, and misses further points near the edges by about 1 meV. The crystal's lattice planes lie up to 9.0 Å apart, so each k-point near a band edge was put on a line of 12 across the zone, at right angles to those planes. As a check, the sums were repeated with lines of half as many, and with a Fourier series that is smoother from one line to the next, each time with other random shifts. That changes the given tables of Seebeck coefficients and conductivities by 2% or less, with a coefficient's size taken as at least 86 μV/K and at most 500.", "The undoped values hang on the gap, and the coefficient above all on the assumption that electrons and holes have the same relaxation time. At 600 and 900 K the two sets disagree even in its sign, so the bands alone don't settle it. At 300 K they hold only for a perfect crystal, since a real one's defects can outnumber so few carriers.", "The values without an axis are for grains of all orientations side by side. In so low a symmetry the axes are the conductivity's principal ones, which are found anew at each doping and temperature. It can conduct under 5% as well along the third as it does at best, so the coefficient there is of little use, and a few carriers of the other sign can set it.", "The highest power factor is sought among the dopings of 10¹⁷ to 10²¹ per cm³ that give the coefficient the carriers' own sign, and leave the Fermi level within 0.5 eV of the gap. At 900 K it is still rising at one of those limits. At 900 K its coefficient is under 100 μV/K in size, so the carriers' own conduction of heat would leave a poor thermoelectric."]}, "run_times": {"this_property": ["r²SCAN single point, 2 runs (8 atoms): 5 s (48 k-points) and 7 s (180 k-points) on 4 vCPUs (AMD EPYC).", "r²SCAN single point with band energies (8 atoms, 120 k-points, bands at 200 k-points): 7 s on 16 vCPUs (AMD EPYC).", "r²SCAN single point with band energies, 2 runs (8 atoms, 120 k-points): 8 s (bands at 27 k-points) and 8 s (bands at 22 k-points) on 4 vCPUs (AMD EPYC).", "r²SCAN+SOC single point with band energies, 4 runs (8 atoms, 105 k-points): from 10 s (bands at 43 k-points) to 17 s (bands at 139 k-points) on 16 vCPUs (AMD EPYC), summing to 54 s.", "r²SCAN+SOC single point with band energies, 5 runs (8 atoms, 105 k-points): from 67 s to 3.5 min (both of those: bands at 205 k-points) on 4 vCPUs (Intel Xeon), summing to 12 min.", "BoltzTraP2, band interpolation and Boltzmann transport, 3 runs (8 atoms, 5 bands): from 33 s to 63 s (both of those: 1,391 irreducible k-points) on 4 vCPUs (AMD EPYC), summing to 2.4 min.", "BoltzTraP2, band interpolation and search for valleys (8 atoms, 5 bands, 369 irreducible k-points): 9 s on 4 vCPUs (Intel Xeon).", "Together these used 78 vCPU-minutes."]}}